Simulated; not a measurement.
{"formula": "Na2Al2Si3O10·3H2O", "space_group": "Cc", "property": "refractive index and optical absorption", "method": {"name": "r²SCAN by independent particles, moved to HSE06's gap, without excitons, local fields, phonons or spin–orbit coupling", "program": "dft", "known_error": "In our tests on 54 crystals with direct gaps over 1.2 eV, it missed the refractive index measured below the gap by 3% on average, while Abbe numbers were about a quarter too high, and absorption near the edge was often only half the measured."}, "notes": ["The onsets share the error of HSE06's gap. In our tests on 19 crystals other than halides to which it gave over 6 eV, HSE06 missed the measured gap, mostly an edge of absorption, by 0.65 eV on average, and was usually too narrow.", "The remaining notes are on the crystal's structure and ground state.", "The gap in r²SCAN is typically 20 to 30% too narrow, by our tests."], "caution": "The crystal's structure or ground state is in some doubt; see the notes after the results.", "values": {"refractive_index_at_long_wavelengths": 1.49, "electronic_permittivity": 2.23, "refractive_index_at_589_nm": 1.5, "birefringence_at_long_wavelengths": 0.008, "birefringence_at_589_nm": 0.008, "abbe_number": 78, "onset_of_direct_absorption_at_1_per_μm_eV": 7.3, "onset_above_band_gap_eV": 0.87, "onset_of_direct_absorption_at_10_per_μm_eV": 8.19, "direct_absorption_at_589_nm_per_μm": 0, "efficiency_of_an_ideal_solar_cell_0.5_μm_thick_by_direct_absorption_percent": 0.0}, "measured": ["Measured on Na2Al2Si3O10(H2O)3 (paranatrolite): refractive index 1.479 (at 589 nm, least principal value).", "Measured on Na2Al2Si3O10(H2O)3 (paranatrolite): refractive index 1.493 (at 589 nm, greatest principal value).", "Measured on Na2Al2Si3O10(H2O)3 (paranatrolite): refractive index 1.481 (at 589 nm, middle principal value)."], "structure": {"cell": {"a": 6.478, "b": 19.244, "c": 9.928, "beta": 111.26}, "sites": [["Na", "4a", 0, 0.1211, 0], ["Na", "4a", 0.176, 0.3289, 0.6725], ["Al", "4a", 0.1821, 0.2155, 0.432], ["Al", "4a", 0.2784, 0.0411, 0.6108], ["H", "4a", 0.1068, 0.459, 0.5221], ["H", "4a", 0.3129, 0.4719, 0.6573], ["H", "4a", 0.3568, 0.1368, 0.8958], ["H", "4a", 0.3217, 0.2113, 0.9424], ["H", "4a", 0.5784, 0.4875, 0.352], ["H", "4a", 0.3695, 0.5032, 0.3825], ["Si", "4a", 0.0637, 0.3302, 0.2071], ["Si", "4a", 0.3267, 0.3649, 0.9982], ["Si", "4a", 0.3644, 0.0803, 0.3315], ["O", "4a", 0.0158, 0.0778, 0.5526], ["O", "4a", 0.1228, 0.3979, 0.8605], ["O", "4a", 0.2016, 0.2974, 0.3637], ["O", "4a", 0.3205, 0.1623, 0.9692], ["O", "4a", 0.2254, 0.1503, 0.3248], ["O", "4a", 0.2449, 0.4371, 0.5824], ["O", "4a", 0.2334, 0.3404, 0.1207], ["O", "4a", 0.2661, 0.0414, 0.1783], ["O", "4a", 0.3581, 0.0288, 0.4598], ["O", "4a", 0.4617, 0.0969, 0.735], ["O", "4a", 0.365, 0.2215, 0.6121], ["O", "4a", 0.4248, 0.4727, 0.3253], ["O", "4a", 0.4096, 0.2976, 0.931]], "relaxed_in": "r²SCAN", "starting_structure": "a calculated one from the Materials Project"}, "ground_state": {"method": "r²SCAN", "program": "dft", "energy_above_hull_meV_per_atom": 28, "magnetic_order": "none"}, "notes_on_the_results": {"notes": ["Every transition is moved up by 1.13 eV, which makes the least direct gap 6.43 eV, as in HSE06. That is also its band gap.", "The transition across r²SCAN's least direct gap, at Γ, is forbidden or nearly so: its Kane energy 2|p|²/m is under 0.01 eV. The first transition at that point whose mean Kane energy is 1 eV or more lies 1.35 eV higher.", "Direct absorption that is under 1 per μm, but can still matter in a thick piece, begins at the least direct gap of 6.43 eV.", "Some polarisation reaches 1 per μm at 7.18 eV, and at 7.51 eV all of them do, a spread of 0.32 eV. The first polarisation lies at 5° from c and the last nearly perpendicular to the bc plane, 88° apart.", "Up to 13 eV, the mean ε₂, smoothed by 0.1 eV, has a peak of 2.2 at 11.9 eV.", "The remaining notes are on the crystal's structure and ground state.", "The crystal's relaxation moved far from the starting structure."]}, "run_times": {"this_property": ["HSE06 single point with band energies (52 atoms, 10 k-points, bands at 4 k-points): 44 s on 16 vCPUs (AMD EPYC).", "r²SCAN single point with independent-particle optics (52 atoms, 36 k-points, 254 bands, k·p interpolation between the k-points): 77 s on 16 vCPUs (AMD EPYC).", "r²SCAN single point with independent-particle optics (52 atoms, 36 k-points, 1 k-point for the optics, 88 empty bands): 32 s on 16 vCPUs (AMD EPYC).", "Together these used 41 vCPU-minutes."]}}